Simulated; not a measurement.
{"formula": "Ti5NbGa4", "space_group": "P4/mmm", "property": "relaxed structure and formation energy", "method": {"name": "r²SCAN", "program": "dft", "known_error": "On alloys and other crystals with few anions or none in our tests, it missed measured formation enthalpies by 0.05 eV per atom and volumes by 1.5% on average. Its competing phases and elements may have used any of our builds. Put on one zero, their energies agreed within 0.13 meV per atom in nine of ten, but about one magnetic run in fifty ended in another state."}, "notes": ["A learned potential took the relaxation's first steps, and DFT finished it. No distortion of lower symmetry was looked for, except any that an order of spins or orbitals brings, so the crystal may be unstable against one.", "The hull is built from a list of measured and predicted phases of these elements, in the same method. Most of those were relaxed by a learned potential and then loosely by DFT, which in a few left the potential's cell as it was.", "In our tests the cohesive energies of 22 transition metals missed by 0.4 eV per atom on average, and a compound carries its elements' errors in proportion.", "The states at the Fermi level are averaged over about 0.1 eV.", "A label such as Ti1 counts that element's sites, in the structure's order.", "The formation energy is relative to ω-Ti (lower in r²SCAN than its usual form), bcc Nb and α-Ga.", "Our list of phases has no other structure of this formula, so none was compared.", "r²SCAN can give a metal moments that are too large, or that the real one lacks, and can choose the wrong order."], "caution": "Some of these results are doubtful; see the notes after them.", "values": {"formation_energy_eV_per_atom": -0.385, "energy_above_hull_meV_per_atom": 117, "cohesive_energy_eV_per_atom": 4.51, "band_gap_eV": 0.0, "states_at_fermi_level_per_eV_per_atom": 0.56, "unenhanced_sommerfeld_coefficient_mJ_per_K2_per_mol_of_atoms": 1.31, "density_g_per_cm3": 6.32, "volume_Å3_per_atom": 16.07, "magnetic_order": "ferrimagnetic", "kind_of_order_is_decided_in_this_method": true, "net_moment_μB_per_formula_unit": 0.95, "dimensions_of_bonding": 3, "is_polar": false, "nearest_neighbours_Å": {"Ti–Ga": 2.74, "Ti–Nb": 2.82}, "neighbours": {"Ti1": "8 Ga at 2.74 Å and 6 Ti (2 at 2.79 and 4 at 3.33 Å)", "Ti2": "8 Ga (4 at 2.74 and 4 at 2.79 Å) and 6 Ti (1 at 2.79, 1 at 2.90 and 4 at 3.33 Å)", "Ti3": "4 Ga at 2.74 Å, 4 Nb at 2.82 Å and 6 Ti (1 at 2.90, 1 at 3.08 and 4 at 3.33 Å)", "Nb": "8 Ti at 2.82 Å, 2 Ga at 2.94 Å and 4 Nb at 3.33 Å", "Ga1": "8 Ti at 2.74 Å and 2 Ga at 2.79 and 2.89 Å", "Ga2": "8 Ti (4 at 2.74 and 4 at 2.79 Å), 1 Ga at 2.89 Å and 1 Nb at 2.94 Å"}, "lowest_mixture_of_other_formulas": [{"formula": "Ti5Ga3", "space_group": "I4/mcm", "share_of_atoms": 0.4, "formation_energy_eV_per_atom": -0.507, "structure_is_from": "the Materials Project"}, {"formula": "TiGa", "space_group": "P4/mmm", "share_of_atoms": 0.3, "formation_energy_eV_per_atom": -0.527, "structure_is_from": "the Materials Project"}, {"formula": "TiNbGa", "space_group": "P6_3/mmc", "share_of_atoms": 0.3, "formation_energy_eV_per_atom": -0.471, "structure_is_from": "Alexandria"}], "energy_above_that_mixture_meV_per_atom": 117}, "structure": {"cell": {"a": 3.334, "c": 14.456}, "sites": [["Ti", "1a", 0, 0, 0], ["Ti", "2g", 0, 0, 0.193], ["Ti", "2g", 0, 0, 0.3935], ["Nb", "1d", 0.5, 0.5, 0.5], ["Ga", "2h", 0.5, 0.5, 0.0964], ["Ga", "2h", 0.5, 0.5, 0.2963]], "relaxed_in": "r²SCAN", "before_relaxation": {"source": "a calculated one from the Alexandria database", "space_group": "P4/mmm", "cell": {"a": 3.353, "c": 14.444}, "sites": [["Ti", "1a", 0, 0, 0], ["Ti", "2g", 0, 0, 0.1916], ["Ti", "2g", 0, 0, 0.3942], ["Nb", "1d", 0.5, 0.5, 0.5], ["Ga", "2h", 0.5, 0.5, 0.0958], ["Ga", "2h", 0.5, 0.5, 0.2962]]}}, "notes_on_the_results": {"notes": ["In a separate calculation of its elastic constants at 0 K, a strain lowered the structure's energy, so it came out mechanically unstable. These values are for it undistorted."]}, "run_times": {"relaxation_and_ground_state": ["The learned potential PET-MAD, first guess at the structure, which DFT may not use (10 atoms): 10 s on 4 vCPUs (Intel Xeon).", "r²SCAN single point (10 atoms, 50 k-points, spin-polarised): 31 s on 4 vCPUs (Intel Xeon).", "r²SCAN relaxation (10 atoms, 256 k-points, spin-polarised, 5 steps): 9 s on 16 vCPUs (AMD EPYC).", "r²SCAN single point, 4 runs (10 atoms, 256 k-points, light settings): from 9 s to 45 s (spin-polarised) on 4 vCPUs (Intel Xeon), summing to 94 s.", "r²SCAN single point, 12 runs (spin-polarised): from 7 s (20 atoms, 128 k-points, light settings) to 20 s (20 atoms, 288 k-points) on 16 vCPUs (AMD EPYC), summing to 2.5 min.", "r²SCAN single point with band energies (10 atoms, 576 k-points, bands at 145 k-points, spin-polarised): 13 s on 16 vCPUs (AMD EPYC).", "Together these used 55 vCPU-minutes."]}}